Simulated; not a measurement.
{"formula": "Al7BN8", "space_group": "Cm", "property": "core-level binding energy in X-ray photoemission", "of": {"line": "Al 2p3/2"}, "method": {"name": "HSE06 without the valence electrons' spin–orbit coupling, with a core electron taken out of one atom in a supercell of 64 atoms, and the valence electrons relaxed (ΔSCF)", "program": "dft", "known_error": "In our tests without moments, this calculation in HSE06 missed 25 measured lines of B to Ti by 0.45 eV on average, mostly on the low side."}, "notes": ["The hole leaves the supercell charged. The DFT code adds 0.56 eV for its periodic images, with the electrons' permittivity of 4.3 to 4.4 that it gives in r²SCAN.", "Counted from the valence band's top, an energy tells as much of that top as of the atom's charge, and a spectrum that is counted from the Fermi level would lie higher.", "The sites of Al are numbered as the structure lists them, and a value without a site is the mean over its atoms.", "The energies are the calculation's own, with no measured line to set their scale. In the supercell, the DFT code's search for a lower state of the electrons was off. Satellites, vibrations and surfaces are left out.", "The remaining notes are on the crystal's structure and ground state.", "The gap in r²SCAN is typically 20 to 30% too narrow, by our tests."], "values": {"binding_energy_from_the_valence_band_top_eV": 70.83, "binding_energy_from_the_valence_band_top_by_site_eV": {"Al1": 70.76, "Al2": 70.77, "Al3": 70.75, "Al4": 70.81, "Al5": 70.97}, "counted_from": "the valence band's top"}, "structure": {"cell": {"a": 9.765, "b": 6.091, "c": 7.182, "beta": 132.7}, "sites": [["Al", "2a", 0, 0, 0], ["Al", "2a", 0.0951, 0, 0.6771], ["Al", "2a", 0.5158, 0, 0.004], ["Al", "4b", 0.2637, 0.2519, 0.5113], ["Al", "4b", 0.3422, 0.2446, 0.1726], ["B", "2a", 0.5887, 0, 0.6741], ["N", "2a", 0.3235, 0, 0.0039], ["N", "2a", 0.4203, 0, 0.6709], ["N", "2a", 0.7938, 0, 0.9766], ["N", "2a", 0.9055, 0, 0.6749], ["N", "4b", 0.0727, 0.2707, 0.5221], ["N", "4b", 0.1504, 0.2458, 0.1743]], "relaxed_in": "r²SCAN", "starting_structure": "an ordered model of a disordered alloy, made by putting other elements into a structure from the Materials Project or the Crystallography Open Database and relaxing it with the learned potential PET-OMat"}, "ground_state": {"method": "r²SCAN", "program": "dft", "energy_above_hull_meV_per_atom": 136, "magnetic_order": "none"}, "notes_on_the_results": {"notes": ["The same calculation in plain r²SCAN gives a mean of 72.98 eV. Part of that difference is the core's own, and alike in all of the element's crystals."]}, "run_times": {"this_property": ["HSE06 single point (16 atoms, 32 k-points): 11 s on 16 vCPUs (AMD EPYC).", "r²SCAN DFPT permittivity and Born charges with their ground state (16 atoms, 4×4×4 k-mesh, 4×4×4 k-mesh for the density and further k-points of its own for the field's response): 9 s on 16 vCPUs (AMD EPYC).", "pydefect, image-charge correction: 1 s on 4 vCPUs (AMD EPYC).", "HSE06 ΔSCF core-level binding energy from a ground state and a spin-polarised core-hole run, 5 runs (64 atoms, 8 k-points): 5.6 to 11 min each on 16 vCPUs (AMD EPYC), summing to 39 min.", "r²SCAN single point (16 atoms, 32 k-points): 5 s on 4 vCPUs (AMD EPYC).", "r²SCAN ΔSCF core-level binding energy from a ground state and a spin-polarised core-hole run, 5 runs (64 atoms, 8 k-points): 29 to 48 s each on 16 vCPUs, summing to 3.0 min.", "Together these used 11 vCPU-hours."]}}